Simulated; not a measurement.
{"formula": "K3CuS2", "space_group": "R-3c", "property": "refractive index and optical absorption", "method": {"name": "r²SCAN+rVV10 by independent particles, moved to HSE06's gap, without excitons, local fields, phonons or spin–orbit coupling", "program": "dft", "known_error": "In our tests on 54 crystals with direct gaps over 1.2 eV, it missed the refractive index measured below the gap by 3% on average, while Abbe numbers were about a quarter too high, and absorption near the edge was often only half the measured."}, "notes": ["The onsets share the error of HSE06's gap. In our tests on 80 compounds of Cu or Ag, HSE06 missed the measured gap by 0.35 eV on average, and was usually too narrow.", "The remaining notes are on the crystal's structure and ground state.", "r²SCAN+rVV10 puts Cu's and Ag's filled d levels too high, so such a compound's gap is typically 0.6 to 1.1 eV too narrow, and can close."], "caution": "The crystal's structure or ground state is in some doubt; see the notes after the results.", "structure": {"cell": {"a": 8.541, "c": 16.973}, "sites": [["K", "18e", 0.2798, 0, 0.25], ["Cu", "6b", 0, 0, 0], ["S", "12c", 0, 0, 0.1248]], "relaxed_in": "r²SCAN+rVV10", "starting_structure": "a calculated one, made by putting other elements into a structure from the Materials Project or the Crystallography Open Database and relaxing it with the learned potential PET-OMat"}, "values": {"refractive_index_at_long_wavelengths": 1.84, "electronic_permittivity": 3.37, "refractive_index_at_589_nm": 1.9, "refractive_index_at_589_nm_by_polarisation": {"across c": 1.83, "along c": 2.03}, "birefringence_at_long_wavelengths": 0.168, "birefringence_at_589_nm": 0.196, "abbe_number": 17, "onset_of_direct_absorption_at_1_per_μm_eV": 4.12, "onset_above_band_gap_eV": 0.74, "onset_of_direct_absorption_at_10_per_μm_eV": 4.5, "direct_absorption_at_589_nm_per_μm": 0, "efficiency_of_an_ideal_solar_cell_0.5_μm_thick_by_direct_absorption_percent": 0.1}, "ground_state": {"method": "r²SCAN+rVV10", "program": "dft", "energy_above_hull_meV_per_atom": 0, "magnetic_order": "none"}, "notes_on_the_results": {"notes": ["Every transition is moved up by 0.90 eV, which makes the least direct gap 3.47 eV, as in HSE06. The band gap in HSE06 is 3.38 eV, and without phonons nothing is absorbed between the two.", "The transition across r²SCAN+rVV10's least direct gap, at Γ, is forbidden or nearly so: its Kane energy 2|p|²/m is under 0.01 eV. The first transition at that point whose mean Kane energy is 1 eV or more lies 1.15 eV higher.", "Direct absorption that is under 1 per μm, but can still matter in a thick piece, begins at the least direct gap of 3.47 eV.", "Some polarisation reaches 1 per μm at 4.04 eV, and at 4.31 eV all of them do, a spread of 0.27 eV. By axis, it is first reached at 4.04 eV across c and 4.31 eV along c.", "Up to 10 eV, the mean ε₂, smoothed by 0.1 eV, has peaks of 4.7 at 4.7 eV, 4.8 at 6.2 eV and 4.5 at 6.9 eV.", "The remaining notes are on the crystal's structure and ground state.", "Learned potentials relaxed some other structures of this formula and put them higher, and DFT didn't calculate them, so one may still be lower."]}, "run_times": {"this_property": ["HSE06 single point with band energies (12 atoms, 3×3×3 k-mesh, bands at 3 k-points): 29 s on 16 vCPUs (Intel Xeon).", "r²SCAN+rVV10 single point with independent-particle optics (12 atoms, 50 k-points, 121 bands, k·p interpolation between the k-points): 53 s on 4 vCPUs (Intel Xeon).", "r²SCAN+rVV10 single point with independent-particle optics (12 atoms, 50 k-points, 1 k-point for the optics, 27 empty bands): 33 s on 4 vCPUs (Intel Xeon).", "Together these used 13 vCPU-minutes."]}}